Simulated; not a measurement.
{"material": "amorphous Al₅₃Si₂₉B₁₈ oxide", "nominal_atomic_percent": {"Al": 20.04, "B": 6.81, "O": 62.19, "Si": 10.96}, "how_its_cells_were_made": "The learned potential PET-MAD-S 1.6 cooled 6 melts of about 100 atoms (starting temperature 3900 to 4400 K) at 110 to 120 K/ps, with its pressure corrected to DFT's, to 45% of their starting temperature, and then to 300 K in a few ps. VASP, in r²SCAN+rVV10 without spin, then relaxed each glass's atoms and volume at 0 K. Springs kept the hot anions from pairing. So fast a quench leaves more disorder than a real glass has, and the composition may really crystallise or unmix.", "cell": "Number 1 of 6. One cell's values scatter about the glass's.", "atoms_in_the_cell": {"Al": 21, "B": 7, "O": 64, "Si": 11}, "structure": {"method": "A learned potential's quench, last relaxed in r²SCAN+rVV10 by our DFT code.", "cubic_cell_side_angstrom": 10.969, "positions_angstrom": {"Al": [[4.97, 9.09, 7.45], [10.41, 6.58, 6.11], [4.11, 6.67, 5.14], [9.13, 1.43, 0.6], [7.12, 6.0, 5.42], [10.81, 0.49, 3.11], [3.56, 9.23, 10.34], [1.76, 4.51, 1.68], [8.74, 3.67, 6.38], [10.89, 8.89, 7.75], [7.24, 7.75, 8.28], [3.97, 4.24, 7.13], [9.36, 5.83, 8.46], [7.1, 5.74, 10.82], [2.98, 3.93, 9.76], [2.29, 1.81, 3.35], [1.59, 2.15, 8.2], [4.35, 5.73, 1.06], [9.53, 9.82, 4.99], [8.14, 10.23, 7.57], [6.54, 6.97, 2.86]], "B": [[7.73, 2.05, 8.38], [7.05, 2.75, 10.58], [6.48, 1.48, 1.86], [1.6, 6.22, 4.14], [9.25, 7.2, 3.84], [6.3, 3.14, 5.71], [3.39, 10.94, 8.03]], "O": [[9.65, 9.71, 6.79], [9.5, 2.62, 5.3], [10.33, 5.0, 9.57], [5.35, 10.68, 4.64], [7.04, 4.05, 10.62], [1.96, 5.55, 3.05], [1.28, 8.64, 6.63], [7.94, 10.53, 5.01], [2.82, 5.09, 0.34], [6.63, 1.95, 5.12], [3.89, 5.25, 8.7], [2.74, 2.92, 2.06], [9.92, 7.23, 2.68], [8.36, 9.06, 9.06], [8.99, 10.93, 10.72], [5.39, 7.55, 8.42], [10.66, 0.29, 4.9], [4.03, 2.85, 10.67], [0.8, 2.27, 4.08], [4.92, 4.3, 1.84], [3.19, 7.59, 9.83], [3.5, 5.34, 5.94], [2.3, 0.58, 8.4], [6.28, 8.72, 2.74], [2.41, 10.16, 0.25], [7.53, 6.83, 6.83], [8.06, 0.93, 7.7], [1.09, 8.72, 2.0], [4.0, 9.91, 8.75], [5.69, 6.47, 4.47], [8.07, 6.53, 3.98], [10.35, 7.21, 7.76], [2.98, 3.16, 8.05], [5.32, 6.15, 10.59], [1.61, 0.28, 2.59], [0.61, 6.01, 4.99], [4.14, 0.01, 6.83], [9.7, 2.59, 10.43], [9.57, 5.16, 6.74], [5.01, 9.1, 0.34], [4.55, 7.09, 2.11], [8.11, 3.27, 7.93], [2.69, 10.07, 4.93], [7.2, 6.29, 1.45], [2.51, 7.38, 4.49], [6.97, 1.9, 9.53], [1.24, 3.15, 9.71], [7.91, 6.43, 9.37], [9.71, 7.88, 4.97], [6.66, 9.33, 7.32], [3.46, 1.56, 4.57], [0.57, 2.06, 6.84], [10.89, 9.58, 9.31], [3.62, 9.52, 2.51], [3.98, 8.21, 6.21], [9.79, 8.61, 0.53], [5.29, 3.32, 6.54], [0.26, 4.17, 0.97], [10.01, 9.78, 3.08], [5.12, 1.68, 1.82], [9.94, 1.44, 2.07], [7.05, 0.76, 2.84], [7.23, 4.22, 5.49], [7.33, 1.99, 0.86]], "Si": [[4.38, 6.66, 9.35], [2.47, 8.64, 5.61], [10.89, 1.87, 5.4], [3.92, 0.17, 5.18], [4.25, 2.95, 1.28], [6.78, 0.49, 4.42], [2.21, 9.9, 1.8], [10.44, 8.61, 2.0], [10.79, 3.75, 10.45], [9.53, 9.55, 10.18], [4.92, 8.71, 1.89]]}}, "density": {"method": "The volume that VASP's r²SCAN+rVV10 gave after the learned potential's quench.", "known_error": "It was 4% from the measured density (root mean square) in 45 oxide glasses and dense films.", "g_per_cm3": 2.49}, "thermal_conductivity": {"method": "Calculated by the harmonic theory of Allen and Feldman, in r²SCAN+rVV10 without spin, by our plane-wave PAW DFT code. That relaxed the cell's atoms again at its volume, to 0.003 eV/Å, and found its force constants by perturbation theory, at 500 eV and Γ. They were interpolated to 4×4×4 wavevectors, with the long-ranged forces of the Born charges. A mode's diffusivity sums its couplings to the others by the heat flux, and we gave that sum's delta function a Gaussian's standard deviation of 1.5 meV, which is four spacings of the lower half of the modes. The modes have Bose–Einstein statistics, and the structure is frozen at every temperature. Anharmonicity, the long free paths of sound waves, any electrons' heat and a film's interfaces are left out.", "known_error": "It usually reads low, and it failed its check on films. For about 55 bulk oxide glasses at room temperature, it gave a median 0.8 of the measured value, and 0.65 to 1.1 for eight in ten. About a quarter of those were measured as diffusivities, which we multiplied by our own heat capacities. For 19 oxide and nitride films the median was 0.8 too, but that range was 0.5 to 1.6, and it predicted the changes between one laboratory's films no better than assuming none. In–Zn and In–Ga–Zn oxides read 0.45 to 0.75, and no oxide of Hf or Zr could be checked. Other temperatures are nearly unchecked, and the cold values can be much lower still, as Si₃N₄'s was at 100 K.", "at_300_k_w_per_m_k": 0.935, "along_x_y_and_z_at_300_k_w_per_m_k": [0.895, 0.858, 1.05], "by_temperature_w_per_m_k": {"100 K": 0.436, "150 K": 0.623, "200 K": 0.76, "250 K": 0.861, "300 K": 0.935, "400 K": 1.03, "500 K": 1.09, "600 K": 1.13}}, "dielectric_response": {"method": "Perturbation theory in r²SCAN+rVV10 by our DFT code, on a shifted 2×2×2 mesh, with the ions' part from the harmonic modes at Γ. One soft mode can dominate that part in a cell.", "known_error": "These weren't themselves checked against measurements. In 356 oxide cells both constants were a median 2% above those of a method in VASP, whose static constant erred by about 25% against measured oxides. That one was 1.6 to 1.8 times too high for five of nine films with much La or Zr, and only 0.4 to 0.6 of the four highest measured constants, those of Nb₂O₅, SrTa₂O₆, LaLuO₃ and a bismuth borate.", "electronic_dielectric_constant": 2.4, "static_dielectric_constant": 5.54, "mean_born_charges_e": {"Al": 2.7, "B": 2.26, "O": -1.67, "Si": 3.12}}, "run_times": ["r²SCAN+rVV10 relaxation, perturbation theory with a field and Allen–Feldman sums in our DFT code (103 atoms): 348 s on 16 vCPUs (AMD EPYC)."]}